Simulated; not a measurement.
{"formula": "C21H15FO", "space_group": "C2", "property": "band gap", "method": {"name": "HSE06, without phonons or spin–orbit coupling, but for the values that name the coupling", "program": "dft", "known_error": ""}, "notes": ["HSE06's band edges were sought on its k-mesh, at points where the ground state's bands lie at or near their edges, and where its own levels pointed to a narrower gap. So a place that symmetry doesn't fix is usually taken from those bands, and is only rough.", "Coordinates of k are in the reciprocal axes of the conventional cell."], "structure": {"cell": {"a": 27.5, "b": 5.202, "c": 10.883, "beta": 109.72}, "sites": [["C", "4c", 0.0427, -0.0208, 0.2211], ["C", "4c", 0.0505, 0.3936, 0.6639], ["C", "4c", 0.0505, 0.4843, 0.784], ["C", "4c", 0.0569, 0.8938, 0.35], ["C", "4c", 0.0766, 0.1302, 0.1834], ["C", "4c", 0.0789, 0.7033, 0.8376], ["C", "4c", 0.0781, 0.5223, 0.5969], ["C", "4c", 0.1055, 0.9585, 0.4365], ["C", "4c", 0.1067, 0.8316, 0.7714], ["C", "4c", 0.1065, 0.744, 0.6494], ["C", "4c", 0.1245, 0.2067, 0.2683], ["C", "4c", 0.1324, 0.8913, 0.5744], ["C", "4c", 0.1379, 0.1176, 0.3946], ["C", "4c", 0.1806, 1, 0.6153], ["C", "4c", 0.1862, 0.1704, 0.5072], ["C", "4c", 0.1875, 0.4095, 0.0406], ["C", "4c", 0.1927, 0.6249, 0.1196], ["C", "4c", 0.2241, 0.9709, 0.7361], ["C", "4c", 0.2264, 0.2253, 0.0729], ["C", "4c", 0.2301, 0.7547, 0.8172], ["C", "4c", 0.2361, 0.6549, 0.23], ["H", "4c", 0.0056, 0.9297, 0.1502], ["H", "4c", 0.0285, 0.3855, 0.8355], ["H", "4c", 0.03, 0.777, 0.3794], ["H", "4c", 0.0289, 0.2215, 0.6224], ["H", "4c", 0.0792, 0.7745, 0.9316], ["H", "4c", 0.078, 0.4495, 0.5034], ["H", "4c", 0.1283, 1.0038, 0.8124], ["H", "4c", 0.1498, 0.3275, 0.2355], ["H", "4c", 0.1534, 0.3857, 0.955], ["H", "4c", 0.1629, 0.7714, 0.0961], ["H", "4c", 0.1859, 0.3729, 0.5369], ["H", "4c", 0.2007, 0.6063, 0.7929], ["H", "4c", 0.2229, 0.0568, 0.0122], ["H", "4c", 0.2389, 0.8245, 0.2896], ["H", "4c", 0.2497, 0.2904, 0.4861], ["O", "4c", 0.232, 0.1251, 0.4773], ["F", "4c", 0.0623, 0.2081, 0.0574]], "relaxed_in": "r²SCAN+rVV10", "starting_structure": "a measured one from the Crystallography Open Database"}, "values": {"band_gap_eV": 3.13, "gap_type": "indirect, but nearly direct", "valence_top_at": "near k = (0, 0.4, 0.5)", "conduction_bottom_at": "zone-boundary point k = (0, 0, 0.5)", "least_direct_gap_eV": 3.15, "least_direct_gap_at": "zone-boundary point k = (0, 0, 0.5)", "band_gap_with_spin_orbit_eV": 3.13}, "ground_state": {"method": "r²SCAN+rVV10", "program": "dft", "energy_above_hull_meV_per_atom": 203, "band_gap_eV": 2.47, "magnetic_order": "none"}, "notes_on_the_results": {"notes": ["Spin–orbit coupling doesn't change the gap in r²SCAN on this structure, and so is taken not to change HSE06's.", "The remaining notes are on the crystal's structure and ground state.", "Its volume ends 6% smaller than in the measured structure from which it began. The calculation leaves out thermal and zero-point expansion."]}, "run_times": {"this_property": ["HSE06 single point with band energies (76 atoms, 15 k-points, bands at 6 k-points): 58 s on 32 vCPUs (Intel Xeon).", "r²SCAN single point, 2 runs (76 atoms): 16 s (15 k-points) and 47 s (60 k-points) on 16 vCPUs (Intel Xeon).", "r²SCAN single point with band energies, 3 runs (76 atoms, 15 k-points): from 38 s (bands at 15 k-points) to 63 s (bands at 30 k-points) on 16 vCPUs (Intel Xeon), summing to 2.4 min.", "r²SCAN+SOC single point with band energies (76 atoms, 15 k-points, with a search for the band edges over many further k-points): 4.7 min on 16 vCPUs (Intel Xeon).", "Together these used 2.7 vCPU-hours.", "Of these, the runs added for a study of the band edges with spin–orbit coupling (methods run: r²SCAN, r²SCAN+SOC) used 2.2 vCPU-hours.", "A calculation may also rest on runs that weren't added for it."]}}